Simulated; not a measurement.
{"formula": "RbDy2Cl7", "space_group": "Pnma", "property": "phonon spectrum", "method": {"name": "harmonic phonons by finite displacements in r²SCAN+rVV10", "program": "Our DFT code for the forces and phonopy 4.13 for the interpolation, with our own scripts for the force constants and sums", "known_error": "In our tests of r²SCAN on insulators without moments, the highest optical frequency at Γ, without any longitudinal shift, was typically 1.3% from the measured one (91 crystals) and the entropy at 298 K 1.2% (62), with nine in ten within about 6 and 4%, but one soft polar mode was 30% too low."}, "notes": ["The force constants are from frozen waves at 8 distinct wavevectors, on a superlattice that is at least 13 Å across.", "The LO–TO splitting is from Born charges and ε∞ found by perturbation theory in our DFT code with r²SCAN.", "The optical frequencies at Γ are without the shift of the longitudinal modes.", "The sums over the modes are given whether or not the crystal survives to each temperature, and leave out anharmonicity and thermal expansion.", "The sums also lack the part of the 4f electrons that are held in the core.", "An instability between the calculated wavevectors could be missed, as could a weak one to a uniform strain.", "The Debye temperature is that of a Debye spectrum with the same mean frequency, and can lie far from the usual one, which rests on the sound waves.", "The dispersion's lines are in the reciprocal axes of the conventional cell, and run from Γ up to the wave that doubles the primitive cell. A point with * is interpolated, which is least sure for the lowest branches, and can make a real mode imaginary. At ζ = 0 the longitudinal modes have their shift for that direction. Only the lowest and the highest modes are listed, and … stands for the rest.", "Wavevectors q are in the reciprocal axes of the conventional cell.", "Our tests of these vibrations against measurement had no crystal with a partly filled 4f shell in the core.", "The remaining notes are on the crystal's structure and ground state.", "Dy is calculated as trivalent, with its 4f electrons held in the core, so their moment and levels are left out. Its PAW file is pslibrary's, regenerated with an added f projector that was set by agreement with VASP.", "The gap in r²SCAN+rVV10 is usually too narrow, but the 4f levels that are left out, above all Pr's and Tb's, can really lie inside a wide gap, and make the real one narrower still."], "caution": "Some of these results are doubtful; see the notes after them.", "structure": {"cell": {"a": 12.595, "b": 6.89, "c": 12.582}, "sites": [["Rb", "4c", 0.0488, 0.25, 0.1914], ["Dy", "4c", 0.2339, 0.25, 0.5366], ["Dy", "4c", 0.2496, 0.25, 0.8391], ["Cl", "4c", 0.3992, 0.25, 0.684], ["Cl", "8d", 0.1137, 0.0096, 0.4177], ["Cl", "8d", 0.1285, 0.0095, 0.9575], ["Cl", "8d", 0.1722, 0.0038, 0.6901]], "relaxed_in": "r²SCAN+rVV10", "starting_structure": "a measured one from the Crystallography Open Database"}, "values": {"has_imaginary_modes": null, "highest_frequency_cm-1": 282, "optical_frequencies_at_gamma_cm-1": [15, 22, 23, 27, 32, 34, 37, 38, 41, 42, 45, 47, 49, 50, 50, 51, 54, 55, 57, 58, 59, 62, 66, 66, 68, 72, 72, 74, 76, 78, 78, 87, 91, 92, 93, 94, 95, 96, 102, 108, 111, 113, 116, 117, 117, 118, 118, 118, 125, 131, 132, 136, 139, 143, 144, 144, 146, 152, 153, 156, 157, 166, 171, 173, 173, 175, 175, 180, 181, 181, 185, 190, 190, 198, 200, 200, 201, 201, 202, 206, 207, 211, 212, 212, 213, 213, 214, 220, 220, 221, 226, 227, 228, 231, 234, 236, 238, 240, 243, 244, 246, 246, 250, 251, 254, 254, 256, 257, 267, 268, 269, 270, 270, 277, 278, 278, 280], "highest_longitudinal_frequency_at_gamma_cm-1": 282, "frequencies_at_zone_boundary_cm-1": {"q = (1/2, 0, 0)": [9, 9, 19, 19, 27, 27, 29, 29, 31, 31, 39, 39, 44, 44, 48, 48, 51, 51, 51, 51, 56, 56, 57, 57, 68, 68, 69, 69, 72, 72, 75, 75, 77, 77, 89, 89, 90, 90, 96, 96, 99, 99, 109, 109, 115, 115, 116, 116, 119, 119, 123, 123, 132, 132, 139, 139, 142, 142, 144, 144, 153, 153, 157, 157, 172, 172, 173, 173, 175, 175, 180, 180, 181, 181, 186, 186, 198, 198, 201, 201, 201, 201, 207, 207, 212, 212, 213, 213, 213, 213, 220, 220, 222, 222, 226, 226, 239, 239, 243, 243, 243, 243, 247, 247, 249, 249, 252, 252, 255, 255, 266, 266, 269, 269, 270, 270, 277, 277, 279, 279], "q = (0, 0, 1/2)": [18, 18, 22, 22, 25, 25, 29, 29, 38, 38, 40, 40, 43, 43, 51, 51, 54, 54, 54, 54, 60, 60, 60, 60, 64, 64, 68, 68, 71, 71, 72, 72, 73, 73, 74, 74, 82, 82, 89, 89, 110, 110, 113, 113, 116, 116, 117, 117, 124, 124, 126, 126, 127, 127, 132, 132, 147, 147, 149, 149, 153, 153, 160, 160, 168, 168, 179, 179, 179, 179, 180, 180, 183, 183, 189, 189, 198, 198, 201, 201, 203, 203, 207, 207, 210, 210, 212, 212, 219, 219, 223, 223, 224, 224, 225, 225, 237, 237, 241, 241, 243, 243, 246, 246, 252, 252, 252, 252, 256, 256, 262, 262, 268, 268, 270, 270, 277, 277, 282, 282], "q = (1/2, 0, 1/2)": [18, 18, 23, 23, 28, 28, 32, 32, 35, 35, 36, 36, 44, 44, 52, 52, 53, 53, 57, 57, 59, 59, 62, 62, 66, 66, 67, 67, 68, 68, 71, 71, 73, 73, 74, 74, 85, 85, 87, 87, 111, 111, 112, 112, 116, 116, 117, 117, 124, 124, 126, 126, 128, 128, 132, 132, 148, 148, 148, 148, 152, 152, 158, 158, 173, 173, 178, 178, 180, 180, 181, 181, 182, 182, 184, 184, 198, 198, 200, 200, 204, 204, 204, 204, 211, 211, 211, 211, 220, 220, 222, 222, 224, 224, 224, 224, 241, 241, 242, 242, 243, 243, 245, 245, 249, 249, 253, 253, 254, 254, 262, 262, 269, 269, 269, 269, 277, 277, 280, 280], "q = (0, 1/2, 0)": [29, 29, 39, 39, 42, 42, 42, 42, 45, 45, 52, 52, 55, 55, 58, 58, 59, 59, 62, 62, 65, 65, 67, 67, 67, 67, 71, 71, 74, 74, 76, 76, 84, 84, 91, 91, 104, 104, 106, 106, 109, 109, 109, 109, 114, 114, 118, 118, 122, 122, 122, 122, 130, 130, 131, 131, 132, 132, 133, 133, 160, 160, 162, 162, 163, 163, 164, 164, 189, 189, 192, 192, 193, 193, 196, 196, 200, 200, 201, 201, 204, 204, 207, 207, 215, 215, 219, 219, 222, 222, 224, 224, 229, 229, 231, 231, 237, 237, 238, 238, 241, 241, 243, 243, 247, 247, 250, 250, 255, 255, 259, 259, 263, 263, 264, 264, 267, 267, 273, 273], "q = (0, 1/2, 1/2)": [30, 30, 38, 38, 39, 39, 41, 41, 43, 43, 45, 45, 52, 52, 58, 58, 59, 59, 63, 63, 65, 65, 66, 66, 68, 68, 73, 73, 82, 82, 85, 85, 89, 89, 89, 89, 102, 102, 104, 104, 106, 106, 107, 107, 113, 113, 117, 117, 122, 122, 124, 124, 127, 127, 127, 127, 135, 135, 136, 136, 159, 159, 162, 162, 167, 167, 167, 167, 185, 185, 189, 189, 194, 194, 195, 195, 197, 197, 201, 201, 204, 204, 207, 207, 215, 215, 221, 221, 224, 224, 224, 224, 229, 229, 230, 230, 238, 238, 240, 240, 241, 241, 243, 243, 245, 245, 250, 250, 256, 256, 257, 257, 263, 263, 264, 264, 265, 265, 274, 274], "q = (1/2, 1/2, 0)": [34, 34, 34, 34, 42, 42, 42, 42, 48, 48, 48, 48, 58, 58, 58, 58, 60, 60, 60, 60, 66, 66, 66, 66, 69, 69, 69, 69, 75, 75, 75, 75, 88, 88, 88, 88, 104, 104, 104, 104, 110, 110, 110, 110, 116, 116, 116, 116, 122, 122, 122, 122, 129, 129, 129, 129, 133, 133, 133, 133, 161, 161, 161, 161, 164, 164, 164, 164, 191, 191, 191, 191, 196, 196, 196, 196, 201, 201, 201, 201, 205, 205, 205, 205, 216, 216, 216, 216, 221, 221, 221, 221, 229, 229, 229, 229, 236, 236, 236, 236, 245, 245, 245, 245, 251, 251, 251, 251, 257, 257, 257, 257, 264, 264, 264, 264, 268, 268, 268, 268], "q = (1/2, 1/2, 1/2)": [35, 35, 35, 35, 39, 39, 39, 39, 45, 45, 45, 45, 56, 56, 56, 56, 61, 61, 61, 61, 64, 64, 64, 64, 70, 70, 70, 70, 83, 83, 83, 83, 89, 89, 89, 89, 102, 102, 102, 102, 107, 107, 107, 107, 115, 115, 115, 115, 124, 124, 124, 124, 126, 126, 126, 126, 136, 136, 136, 136, 160, 160, 160, 160, 167, 167, 167, 167, 187, 187, 187, 187, 195, 195, 195, 195, 200, 200, 200, 200, 205, 205, 205, 205, 217, 217, 217, 217, 223, 223, 223, 223, 227, 227, 227, 227, 237, 237, 237, 237, 246, 246, 246, 246, 251, 251, 251, 251, 254, 254, 254, 254, 263, 263, 263, 263, 269, 269, 269, 269]}, "dispersion_cm-1": {"(ζ, 0, 0)": {"ζ = 0": [0, 0, 0, 15, 22, 23, 27, 32, 34, 37, 38, 41, 42, 45, 49, 50, 50, "…", 271, 277, 278, 278, 281], "ζ = 1/4*": [4, 10, 13, 16, 24, 24, 26, 31, 33, 38, 39, 39, 43, 44, 48, 49, "…", 270, 270, 277, 277, 279, 280], "ζ = 1/2": [9, 9, 19, 19, 27, 27, 29, 29, 31, 31, 39, 39, 44, 44, 48, 48, 51, 51, 51, 51, 56, 56, 57, 57, 68, 68, 69, 69, 72, 72, "…", 266, 266, 269, 269, 270, 270, 277, 277, 279, 279]}, "(0, ζ, 0)": {"ζ = 0": [0, 0, 0, 15, 22, 23, 27, 32, 34, 38, 39, 41, 42, 45, 47, 49, 50, "…", 272, 277, 278, 278, 280], "ζ = 1/4*": [11, 21, 32, 37, 38, 43, 44, 45, 45, 45, 46, 46, 47, 48, 51, "…", 272, 273, 274, 275, 275], "ζ = 1/2": [29, 29, 39, 39, 42, 42, 42, 42, 45, 45, 52, 52, 55, 55, 58, 58, 59, 59, 62, 62, 65, 65, 67, 67, 67, 67, 71, 71, 74, 74, "…", 259, 259, 263, 263, 264, 264, 267, 267, 273, 273]}, "(0, 0, ζ)": {"ζ = 0": [0, 0, 0, 15, 22, 23, 27, 32, 34, 37, 38, 41, 42, 45, 47, 49, 50, "…", 270, 277, 278, 280, 282], "ζ = 1/4*": [10, 10, 19, 21, 24, 28, 30, 34, 34, 36, 36, 39, 41, 42, 45, 48, "…", 270, 277, 278, 281, 282], "ζ = 1/2": [18, 18, 22, 22, 25, 25, 29, 29, 38, 38, 40, 40, 43, 43, 51, 51, 54, 54, 54, 54, 61, 61, 61, 61, 64, 64, 68, 68, 71, 71, 72, 72, "…", 262, 262, 268, 268, 270, 270, 277, 277, 281, 281]}}, "density_of_states": {"bin_width_cm-1": 20, "percent_of_modes": [1, 6, 11, 11, 4, 9, 7, 4, 6, 7, 10, 8, 10, 8, 0]}, "mean_frequency_cm-1": 151, "mean_frequency_by_element_cm-1": {"Rb": 60, "Dy": 112, "Cl": 174}, "debye_temperature_of_the_mean_frequency_K": 289, "widest_gap_cm-1": 0, "zero_point_energy_meV_per_atom": 28.0, "vibrational_free_energy_meV_per_atom": {"50 K": 27, "100 K": 21, "200 K": -2, "298 K": -36, "600 K": -185, "1000 K": -442}, "vibrational_entropy_J_per_K_mol_atoms": {"50 K": 6.2, "100 K": 15.2, "200 K": 28.9, "298 K": 38.1, "600 K": 55.0, "1000 K": 67.7}, "isochoric_heat_capacity_J_per_K_mol_atoms": {"50 K": 9.1, "100 K": 16.8, "200 K": 22.2, "298 K": 23.6, "600 K": 24.6, "1000 K": 24.8}, "isochoric_specific_heat_at_298_K_J_per_g_K": 0.359, "mean_on_site_force_constant_N_per_m": {"Rb": 21, "Dy": 167, "Cl": 74}, "rms_displacement_along_one_axis_at_298_K_Å": null, "rms_displacement_along_one_axis_at_0_K_Å": null, "rms_displacement_by_axis_at_298_K_Å": null}, "ground_state": {"method": "r²SCAN+rVV10", "program": "our DFT code", "energy_above_hull_meV_per_atom": 0, "magnetic_order_without_4f_moments": "none"}, "notes_on_the_results": {"notes": ["The mode of 9 cm⁻¹ at q = (1/2, 0, 0) is within the calculation's noise of zero, and so might be imaginary.", "The zone's boundary is listed only where a wave doubles the cell. The softest mode there has 48% of its kinetic energy on Dy, 42% on Cl and 10% on Rb, and moves the atoms mostly along b. Cl moves furthest.", "The spectrum has no gap wider than 6 cm⁻¹.", "A mode at Γ or on the zone's boundary is too soft, beside the calculation's noise, to be sure of its frequency or that it's real, so the displacements are unsettled and may be far off, and the sums at 50 to 200 K are less sure than the rest."]}, "run_times": {"this_property": ["Our DFT code, r²SCAN+rVV10 single point, 146 runs: from 20 s (40 atoms, 16 k-points) to 67 s (80 atoms, 2×2×2 k-mesh) on 16 vCPUs (AMD EPYC), summing to 1.7 h.", "Our DFT code, r²SCAN DFPT permittivity and Born charges with their ground state (40 atoms, 8 k-points, 48-point k-mesh for the field's response in a reduced basis): 13 min on 16 vCPUs (AMD EPYC).", "phonopy, phonon spectrum and thermal properties from given force constants (40 atoms): 6 s on 4 vCPUs (AMD EPYC).", "phonopy, phonon density of states from given force constants (40 atoms): 2 s on 4 vCPUs (AMD EPYC).", "phonopy, phonon dispersion from given force constants (40 atoms): 2 s on 4 vCPUs (AMD EPYC).", "Together these used 31 vCPU-hours."]}}